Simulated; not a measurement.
{"formula": "Sr3Hf2TiO9", "space_group": "P-3m1", "property": "elastic stiffness", "method": {"name": "r²SCAN, from the stresses under strains of about 1% with the atoms relaxed, at 0 K", "program": "dft", "known_error": "In our tests of r²SCAN on semiconductors and insulators without moments, the bulk modulus was typically 6% from the measured one (167 crystals), and the shear modulus 4%, mostly too high (57)."}, "notes": ["The constants are the independent ones, in Voigt's notation, with x along a and y in the plane of a and b.", "The first three moduli are a polycrystal's, as Hill's means of Reuss's and Voigt's bounds, and they give the sound speeds and the Debye temperature. The hydrostatic bulk modulus is a single crystal's, in the limit of zero pressure. The minimum conductivity is Cahill's estimate of what vibrations alone would carry in the same solid fully disordered, at high temperature, and isn't the crystal's.", "An elastically stable crystal can still have unstable vibrations.", "The values leave out spin–orbit coupling.", "The remaining notes are on the crystal's structure and ground state.", "In a wide-gap oxide of Ti, V, Nb, Ta, Mo or W, the gap in r²SCAN is typically 0 to 15% below the measured edge of absorption, by our tests."], "structure": {"cell": {"a": 5.72, "c": 7.015}, "sites": [["Sr", "1a", 0, 0, 0], ["Sr", "2d", "1/3", "2/3", 0.3375], ["Hf", "2d", "1/3", "2/3", 0.8277], ["Ti", "1b", 0, 0, 0.5], ["O", "3e", 0.5, 0, 0], ["O", "6i", 0.162, 0.838, 0.66]], "relaxed_in": "r²SCAN", "starting_structure": "a calculated one from the Alexandria database"}, "values": {"bulk_modulus_GPa": 179, "shear_modulus_GPa": 102, "young_modulus_GPa": 256, "poisson_ratio": 0.26, "elastically_stable": true, "elastic_constants_GPa": {"C11": 305, "C12": 115, "C13": 116, "C33": 305, "C44": 114, "C14": -10.6}, "density_g_per_cm3": 6.78, "hydrostatic_bulk_modulus_GPa": 179, "bulk_modulus_bounds_GPa": [179, 179], "shear_modulus_bounds_GPa": [101, 102], "universal_anisotropy_index": 0.08, "bulk_over_shear_modulus": 1.76, "young_moduli_along_x_y_z_GPa": [240, 240, 240], "linear_compressibilities_along_x_y_z_per_TPa": [1.87, 1.87, 1.85], "longitudinal_sound_speed_km_per_s": 6.81, "transverse_sound_speed_km_per_s": 3.87, "mean_sound_speed_km_per_s": 4.3, "debye_temperature_K": 541, "minimum_lattice_thermal_conductivity_W_per_m_K": 1.4}, "ground_state": {"method": "r²SCAN", "program": "dft", "energy_above_hull_meV_per_atom": 31, "magnetic_order": "none"}, "run_times": {"this_property": ["r²SCAN relaxation in a fixed cell for the elastic constants, 4 runs (15 atoms, 100 k-points): from 17 s to 21 s (both of those: 7 steps) on 16 vCPUs (AMD EPYC), summing to 76 s.", "r²SCAN relaxation in a fixed cell for the elastic constants (15 atoms, 100 k-points, 1 step): 11 s on 4 vCPUs (AMD EPYC).", "Together these used 21 vCPU-minutes."]}}